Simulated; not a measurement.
{"formula": "Ho2In", "space_group": "P6_3/mmc", "property": "relaxed structure and formation energy", "method": {"name": "r²SCAN", "program": "our DFT code", "known_error": "On compounds of trivalent lanthanides with 4f in the core in our tests, it missed measured volumes by 1.5% and five formation enthalpies by 0.1 eV per atom on average. Its competing phases and elements may have used one too. Put on one zero, their energies agreed within 0.13 meV per atom in nine of ten, but about one magnetic run in fifty ended in another state."}, "notes": ["A learned potential took the relaxation's first steps, and DFT finished it. No distortion of lower symmetry was looked for, except any that an order of spins or orbitals brings, so the crystal may be unstable against one.", "The hull is built from a list of measured and predicted phases of these elements, in the same method. Most of those were relaxed by a learned potential and then loosely by DFT, which in a few left the potential's cell as it was.", "The states at the Fermi level are averaged over about 0.1 eV.", "A label such as Ho1 counts that element's sites, in the structure's order.", "Ho is calculated as trivalent, with its 4f electrons held in the core, so their moment and levels are left out. Its PAW file is pslibrary's, regenerated with an added f projector that was set by agreement with VASP."], "caution": "Some of these results are doubtful; see the notes after them.", "structure": {"cell": {"a": 5.334, "c": 6.675}, "sites": [["Ho", "2a", 0, 0, 0], ["Ho", "2c", "1/3", "2/3", 0.25], ["In", "2d", "1/3", "2/3", 0.75]], "relaxed_in": "r²SCAN", "before_relaxation": {"source": "a measured one from the Crystallography Open Database", "space_group": "P6_3/mmc", "cell": {"a": 5.319, "c": 6.662}, "sites": [["Ho", "2a", 0, 0, 0], ["Ho", "2c", "1/3", "2/3", 0.25], ["In", "2d", "1/3", "2/3", 0.75]]}}, "values": {"formation_energy_eV_per_atom": -0.468, "energy_above_hull_meV_per_atom": 0, "band_gap_eV": 0.0, "states_at_fermi_level_per_eV_per_atom": 0.91, "unenhanced_sommerfeld_coefficient_mJ_per_K2_per_mol_of_atoms": 2.15, "density_g_per_cm3": 8.98, "volume_Å3_per_atom": 27.41, "magnetic_order_without_4f_moments": "ferromagnetic", "kind_of_order_is_decided_in_this_method": false, "net_moment_without_4f_moments_μB_per_formula_unit": 0.76, "dimensions_of_bonding": 3, "is_polar": false, "nearest_neighbours_Å": {"Ho–In": 3.08, "Ho–Ho": 3.34}, "neighbours": {"Ho1": "8 Ho (2 at 3.34 and 6 at 3.50 Å) and 6 In at 3.50 Å", "Ho2": "5 In (3 at 3.08 and 2 at 3.34 Å) and 6 Ho at 3.50 Å", "In": "11 Ho (3 at 3.08, 2 at 3.34 and 6 at 3.50 Å)"}, "lowest_mixture_of_other_formulas": [{"formula": "Ho5In3", "space_group": "I4/mcm", "share_of_atoms": 0.889, "formation_energy_eV_per_atom": -0.52, "structure_is_from": "the Materials Project"}, {"formula": "Ho", "share_of_atoms": 0.111}], "energy_above_that_mixture_meV_per_atom": -6}, "measured": ["Measured at an unlisted temperature: a = 5.319 Å and c = 6.662 Å (Palenzona, Journal of the Less-Common Metals 16, 379, 1968; COD 1538929). The relaxed volume is 0.8% larger.", "The measured magnetic order is ferromagnetic, by resistivity and magnetisation, at low temperature (Bhattacharyya et al., The European Physical Journal B, 2009). The calculation holds the 4f electrons of Ho in the core, and so leaves out their moments.", "The measured Curie temperature is 85 K, by resistivity and magnetisation (Bhattacharyya et al., The European Physical Journal B, 2009). The calculation holds the 4f electrons of Ho in the core, and so leaves out their moments.", "A real order can be non-collinear, or repeat over a longer distance than any of the few arrangements that are calculated.", "Measured: volume 26.87 Å³/atom (diffraction).", "Measured: volume 27.20 Å³/atom (diffraction)."], "notes_on_the_results": {"notes": ["Its only moments lie outside the 4f shells of Ho. The real crystal's order would be set by the 4f moments, which are left out.", "The formation energy is relative to hcp Ho (with weak ferromagnetic 5d moments in r²SCAN; another order or stacking of that metal may lie slightly lower) and tetragonal In.", "An estimate puts this formula's other structure higher. It rests on a stored DFT result in VASP's r²SCAN, shifted by a fit to the scale of our DFT code's r²SCAN. Only the shift depends on a structure that a learned potential relaxed. The nearest is in space group Pnma, and is estimated to lie about 5 meV per atom higher.", "The relaxed crystal is itself among the listed phases, one from the Materials Project, and the Materials Project or the COD lists a sample in its space group.", "Formation energies here have false steps from one lanthanide to the next. The energy above the hull mostly cancels these steps. These calculations overstate the lanthanides' contraction. In our r²SCAN tests against measured cells, insulators' volumes were typically 2% too large with Pr or Nd and 1 to 2% too small with Dy to Tm, against 0.5% too large with Y, La or Lu.", "The magnetic order is undecided, since the lowest states are too close to rank with confidence. DFT often gives a metal weak moments, outside its 4f shells, that the real one lacks, so this one's may not be real.", "Its lanthanide's own metal may have a lower magnetic order or stacking than we have counted, which could raise the energy above the hull slightly."]}, "run_times": {"relaxation_and_ground_state": ["Our DFT code, r²SCAN single point, 7 runs: from 6 s (6 atoms, 384 k-points, light settings) to 37 s (6 atoms, 648 k-points, spin-polarised) on 4 vCPUs (AMD EPYC), summing to 2.7 min.", "Our DFT code, r²SCAN single point, 3 runs (12 atoms, spin-polarised): from 15 s (192 k-points, light settings) to 39 s (400 k-points) on 16 vCPUs (AMD EPYC), summing to 87 s.", "Our DFT code, r²SCAN relaxation, 5 runs (spin-polarised): from 10 s (6 atoms, 294 k-points, 4 steps) to 73 s (12 atoms, 400 k-points, 4 steps) on 16 vCPUs (AMD EPYC), summing to 2.9 min.", "Our DFT code, r²SCAN single point, 2 runs (spin-polarised, light settings): 92 s (24 atoms, 96 k-points) and 94 s (12 atoms, 192 k-points) on 16 vCPUs (AMD EPYC).", "Our DFT code, r²SCAN single point with band energies (6 atoms, 800 k-points, bands at 114 k-points, spin-polarised): 15 s on 16 vCPUs (AMD EPYC).", "Together these used 2.2 vCPU-hours."]}}